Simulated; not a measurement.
{"formula": "Hf4RuZn3", "space_group": "P4/mmm", "property": "optical response and colour of a metal", "method": {"name": "r²SCAN", "program": "dft", "known_error": "In our tests on 21 metals, its reflectance near 633 nm missed the measured one by 4 percentage points in the median, but by 19 to 28 in copper, TiN and AuAl₂, and in an earlier test by 38 in VN."}, "notes": ["The spectrum is that of independent particles, without local fields or spin–orbit coupling. The free electrons' damping isn't calculated, but taken as 0.1 eV. The transitions between bands are smeared by 0.1 eV, and their lifetimes, which would smooth peaks and dips, are left out.", "A reflectance is a flat surface's at normal incidence, and the colour is that of its mirror reflection in daylight. They and ε are means over polarisations. The film is free-standing and has that mean ε, and the sunlight is AM1.5G. The sphere is far smaller than the wavelength, and a value for a range is a mean over photon energy.", "The lowest plasmon is taken as the first energy at which ε₁ rises through zero with an ε₂ under 2, or under 5 if that zero is sharp. The strongest peak of energy loss can lie far higher. Over 8 eV ε₁ often grazes zero, so the plasmon can be many eV wide, and another zero could have counted. Its energy hasn't been tested against measurement."], "values": {"unscreened_plasma_energy_of_free_electrons_eV": 2.27, "least_unscreened_plasma_energy_over_polarisations_eV": 2.18, "polarisation_of_plasmon_and_onset": "none, as they are those of the mean ε", "lowest_plasmon_eV": 15.78, "interband_onset_eV": null, "reflectance_percent": {"450 nm": 53, "550 nm": 54, "633 nm": 60, "650 nm": 60}, "permittivity_at_633_nm": {"ε1": 0.68, "ε2": 30}, "interband_ε2": {"0.5 eV": 39, "0.75 eV": 29, "1 eV": 29, "1.25 eV": 29, "1.5 eV": 28, "2 eV": 28, "3 eV": 15, "5 eV": 10}, "colour_CIELAB": {"L*": 79, "a*": 2, "b*": 2, "C*": 4}, "sunlight_absorbed_by_an_opaque_piece_percent": 45, "daylight_through_a_10_nm_film_percent": 19, "width_of_hyperbolic_range_eV": 0.0, "absorption_of_a_small_sphere_in_water_um2_per_um3": {"400 to 700 nm": 13, "700 to 1350 nm": 3.4}, "mean_interband_ε2_from_800_to_2500_nm": 30}, "structure": {"cell": {"a": 3.257, "c": 13.151}, "sites": [["Hf", "2g", 0, 0, 0.1217], ["Hf", "2g", 0, 0, 0.3744], ["Ru", "1c", 0.5, 0.5, 0], ["Zn", "1d", 0.5, 0.5, 0.5], ["Zn", "2h", 0.5, 0.5, 0.2496]], "relaxed_in": "r²SCAN", "starting_structure": "a calculated one from the Alexandria database"}, "ground_state": {"method": "r²SCAN", "program": "dft", "energy_above_hull_meV_per_atom": 22, "magnetic_order": "none"}, "notes_on_the_results": {"notes": ["The free electrons' plasma energy is 2.27 eV (2.3 across c and 2.2 along c). The mean ε₁ first rises through zero at 0.43 eV, but with an ε₂ of 52 that is too damped to count as a plasmon. The lowest zero that is sharp, or has little loss, is the plasmon at 15.78 eV.", "Up to 8 eV, the mean ε₂ of the transitions between bands has a local peak of 34 at 1.8 eV. It is already over 1 at 0.3 eV, the lowest energy that is looked at, so no onset is given. A clear window, in which it stays under 1 just above the plasmon, is looked for only where the plasmon lies under 5 eV.", "At 633 nm, by axis, ε is 1.2 + 30i across c and −0.29 + 32i along c.", "The absorption of a small sphere of it in water has no strong, clear peak between 0.5 and 5 eV, but rises to 53 μm² per μm³ by 5 eV. The sphere's plasmon needs ε₁ near −3.5 and a small ε₂.", "From 3.18 eV to 3.70 eV, ε₁ is negative for one polarisation and positive for another, and that is the widest of several such stretches. But to count as hyperbolic it has to be larger in size than ε₂ in both, and no such range is 0.05 eV wide. Within that stretch it comes nearest at 3.24 eV, where ε is −0.54 + 13i across c and 0.47 + 12i along c."]}, "run_times": {"this_property": ["r²SCAN single point with independent-particle optics (8 atoms, 484 k-points, 242-point k-mesh for the optics, 147 bands, k·p interpolation between the k-points): 89 s on 4 vCPUs (AMD EPYC)."]}}